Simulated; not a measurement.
{"formula": "VO(HPO4)·4H2O", "space_group": "P-1", "property": "refractive index and optical absorption", "method": {"name": "r²SCAN+U+rVV10 by independent particles, moved to HSE06's gap, without excitons, local fields, phonons or spin–orbit coupling", "program": "dft", "known_error": "We have no test on magnets, and in our tests on 54 other crystals with direct gaps over 1.2 eV, it missed the refractive index measured below the gap by 3% on average."}, "notes": ["In a magnet one shift for all transitions is crude, and those within an ion's own shell, which colour many such crystals, are missing. Local fields would lower the index and the absorption most for light polarised perpendicular to its chains.", "The onsets share the error of HSE06's gap. In our tests on seven magnetic oxides of Ti or V, HSE06's gap was 0.9 to 2.2 eV wider than the measured one.", "Coordinates of k are in the reciprocal axes of the conventional cell.", "The remaining notes are on the crystal's structure and ground state.", "r²SCAN+U+rVV10 can choose the wrong magnetic order, or give one to a crystal that really has none.", "A U can give moments to a compound with one d electron that really has none, as it does the metal SrVO₃, and VO₂, whose ions really pair."], "caution": "The crystal's structure or ground state is in some doubt; see the notes after the results.", "structure": {"cell": {"a": 6.358, "b": 8.758, "c": 13.158, "alpha": 91.15, "beta": 104.77, "gamma": 108.6}, "sites": [["V", "2i", 0.0627, 0.3788, 0.3085], ["V", "2i", 0.3439, 0.0053, 0.1979], ["H", "2i", 0.0192, 0.1374, 0.6257], ["H", "2i", 0.0234, 0.7383, 0.102], ["H", "2i", 0.1187, 0.8809, 0.5506], ["H", "2i", 0.178, 0.489, 0.539], ["H", "2i", 0.1355, -0.024, 0.9586], ["H", "2i", 0.2399, 0.2786, 0.0572], ["H", "2i", 0.1876, 0.6764, 0.2635], ["H", "2i", 0.2547, 0.4395, 1.0046], ["H", "2i", 0.2873, 0.8587, 0.4885], ["H", "2i", 0.2932, 0.3629, 0.5146], ["H", "2i", 0.2623, 0.7205, 0.1029], ["H", "2i", 0.2507, 0.6598, 0.9377], ["H", "2i", 0.3259, 0.6818, 0.3847], ["H", "2i", 0.3164, 0.3589, 0.7543], ["H", "2i", 0.3938, 0.0646, -0.0071], ["H", "2i", 0.3485, 0.1094, 0.5048], ["H", "2i", 0.4393, 0.2528, 0.4393], ["H", "2i", 0.4947, 0.6653, 0.0123], ["P", "2i", 0.1311, 1.0007, 0.7558], ["P", "2i", 0.4499, 0.6166, 0.7328], ["O", "2i", -0.0211, 0.3649, 0.1821], ["O", "2i", 0.0347, 0.8568, 0.6696], ["O", "2i", 0.0228, 0.0127, 0.1697], ["O", "2i", 0.1426, 0.157, 0.6952], ["O", "2i", 0.1712, 0.91, 0.4873], ["O", "2i", 0.1787, 0.4131, 0.4834], ["O", "2i", 0.2242, 0.322, 0.9891], ["O", "2i", 0.1805, 0.6262, 0.3295], ["O", "2i", 0.2201, 0.6087, 0.6559], ["O", "2i", 0.1836, 0.7611, 0.1493], ["O", "2i", 0.2706, -0.0003, 0.0203], ["O", "2i", 0.374, 0.0275, 0.8244], ["O", "2i", 0.331, 0.6438, 0.0087], ["O", "2i", 0.3865, 0.3802, 0.335], ["O", "2i", 0.4014, 0.0031, 0.3227], ["O", "2i", 0.4164, 0.4631, 0.7958], ["O", "2i", 0.4582, 0.2207, 0.5111], ["O", "2i", 0.4548, 0.2413, 0.181]], "relaxed_in": "r²SCAN+U+rVV10 (U = 1 eV on V)", "starting_structure": "a measured one from the Crystallography Open Database"}, "values": {"refractive_index_at_long_wavelengths": 1.62, "electronic_permittivity": 2.62, "refractive_index_at_589_nm": 1.63, "refractive_index_at_589_nm_by_polarisation": {"nearly perpendicular to the ac plane": 1.57, "at 5° from a": 1.6, "nearly perpendicular to the ab plane": 1.73}, "birefringence_at_long_wavelengths": 0.147, "birefringence_at_589_nm": 0.156, "abbe_number": 56, "onset_of_direct_absorption_at_1_per_μm_eV": 4.23, "onset_above_band_gap_eV": 0.18, "onset_of_direct_absorption_at_10_per_μm_eV": 6.61, "direct_absorption_at_589_nm_per_μm": 0, "efficiency_of_an_ideal_solar_cell_0.5_μm_thick_by_direct_absorption_percent": 0.0}, "ground_state": {"method": "r²SCAN+U+rVV10", "program": "dft", "energy_above_hull_meV_per_atom": 3, "magnetic_order": "ferromagnetic", "kind_of_order_is_decided_in_this_method": false}, "notes_on_the_results": {"notes": ["Every transition is moved up by 1.71 eV, which makes the least direct gap 4.06 eV, as in HSE06. That is also its band gap, to within 0.02 eV.", "The transition across r²SCAN+U+rVV10's least direct gap, at the zone-boundary point k = (0, 0.5, −0.5), is forbidden or nearly so: its Kane energy 2|p|²/m is under 0.01 eV. No transition at that point up to 3.0 eV higher has a mean Kane energy of 1 eV.", "Some polarisation reaches 1 per μm at 4.17 eV, and each has done so by 6.14 eV. But they don't all reach it at once until 6.46 eV.", "Up to 11 eV, the mean ε₂, smoothed, has peaks of 1.8 at 8.0 eV and 2.2 at 9.8 eV.", "The remaining notes are on the crystal's structure and ground state.", "The magnetic order is undecided, since the lowest states are too close to rank with confidence."]}, "run_times": {"this_property": ["HSE06 single point with band energies (80 atoms, 16 k-points, bands at 4 k-points, spin-polarised): 12 min on 32 vCPUs (AMD EPYC).", "r²SCAN+U+rVV10 single point with independent-particle optics, 2 runs (80 atoms, 72 k-points, spin-polarised): 2.7 min (1 k-point for the optics, 120 empty bands) and 66 min (195 empty bands) on 16 vCPUs.", "Together these used 25 vCPU-hours."]}}